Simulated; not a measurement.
{"formula": "Ba4Nb2O9", "space_group": "P6_3/m", "property": "doping limits", "method": {"name": "r²SCAN supercells of the charged native defects, at one k-point, corrected for their size, and set against HSE06's band edges", "program": "VASP 6.6.1, with our DFT code for the band edges and the permittivity, and pydefect 0.10.1 for the correction", "known_error": "Where two crystals' limits differed by 0.75 eV or more, the one with the lower value had reached the higher measured carrier density in 26 of 26 p-type pairs, mostly against three oxides, and 36 of 47 n-type ones, and in wide gaps the limits can be too hopeful by 0.7 eV or more."}, "notes": ["The limits are from vacancies of Ba, Nb and O; interstitial Ba, Nb and O; the antisites O on Ba, O on Nb, Ba on O, Nb on O and Nb on Ba. Net charges are in brackets, with any spin. With its electrons paired, each is taken at its usual charges, or, if it has none, at growing charges of both signs, up to one that is too great for it, and beyond 4 only as far as its ions' full charges lead. Unpaired electrons are tried where one of those states has a level for them. A listed state needn't be the defect's stable one anywhere in the gap, and at a high charge may include carriers that the host traps beside it. The supercell has 90 atoms, and its images lie 10.5 Å apart. There, at one mean-value k-point, away from Γ, VASP relaxed 100 defect structures with PBEsol, and then, with r²SCAN, each defect's best at each charge that it held. A relaxation stops, often at its first step in the second functional, once it is predicted to gain under 4 meV more in the first or 8 meV in the second, and that gain is counted. One that runs out of steps may have up to 50 meV left. The size correction (after Kumagai and Oba) uses a static permittivity of 13 to 21 by axis.", "A limit is the Fermi level at which the first of these native defects costs nothing, and says nothing of whether a dopant dissolves or is shallow.", "Aligned by the mean electrostatic potential, HSE06's valence-band top lies 0.73 eV below r²SCAN's, and its conduction-band bottom 0.36 eV above r²SCAN's, whose gap is 4.07 eV with the supercell's settings. HSE06 can make a gap this wide too narrow, and both limits too hopeful. In our tests the limits were up to 0.7 eV too hopeful in main-group oxides and nitrides, and the gaps fell shortest in salts, while those of titanates and a tantalate were about right. The chemical potentials are bounded by the crystal's competing phases, calculated in our DFT code with r²SCAN at 0 K, and by O₂ at 1000 K and 1 bar, with free energies from CODATA and the NIST-JANAF tables. Any lower form of its own formula is ignored.", "The remaining notes are on the crystal's structure and ground state.", "In a wide-gap oxide of Ti, V, Nb, Ta, Mo or W, the gap in r²SCAN is typically 0 to 15% below the measured edge of absorption, by our tests."], "structure": {"cell": {"a": 6.089, "c": 16.547}, "sites": [["Ba", "2a", 0, 0, 0.25], ["Ba", "2b", 0, 0, 0], ["Ba", "4f", "1/3", "2/3", 0.1351], ["Nb", "4f", "1/3", "2/3", 0.6591], ["O", "6h", 0.4733, 0.0431, 0.25], ["O", "12i", 0.1101, 0.3553, 0.6088]], "relaxed_in": "r²SCAN", "starting_structure": "a calculated one from the Materials Project"}, "values": {"host_band_gap_eV": 5.16, "p_type_limit_above_valence_band_eV": null, "n_type_limit_below_conduction_band_eV": null, "growth_for_these_limits": "the best for each doping", "are_only_lower_bounds": true}, "ground_state": {"method": "r²SCAN", "program": "our DFT code", "energy_above_hull_meV_per_atom": 0, "magnetic_order": "none"}, "notes_on_the_results": {"notes": ["p-type limit: not settled, since a calculation gave no energy for interstitial Nb (5+) and Nb on Ba (3+), which might pin first. The structures that did settle put it at 1.19 eV or more, counted from the valence-band top into the gap. With the Fermi level at that value, the O vacancy (2+) costs nothing. This is with chemical potentials, counted from the elements at 0 K, of −4.67 eV for Ba, −9.30 eV for Nb and −1.10 eV for O, in equilibrium with O₂ gas at 1000 K and 1 bar and solid Ba₅Nb₄O₁₅ from the Materials Project.", "In that growth, with the Fermi level at the valence-band top, the formation energies, in the order in which the donors would pin it, are −2.37 eV for the O vacancy (2+), −3.79 eV for Ba on O (4+), −0.80 eV for interstitial Ba (2+), −0.83 eV for Ba on O (3+, spin 1/2), 1.16 eV for the O vacancy (+, spin 1/2), 2.60 eV for Ba on O (2+), 7.33 eV for Nb on O (3+), 2.61 eV for O on Nb (+, spin 1), 2.87 eV for interstitial Ba (+, spin 1/2), 9.34 eV for Nb on O (2+, spin 1/2), 6.66 eV for Ba on O (+, spin 1/2) and 13.11 eV for Nb on O (+). For O on Ba (2+), O on Ba (4+), a lower form of Nb on O (3+) and Nb on O (5+) there is only a rough estimate from PBEsol, by which each would pin the Fermi level later. Around the O vacancy (2+), one O atom nearby moves 1.3 Å, to lie between two empty sites, and then has 1 Nb at 1.91 Å and 1 Ba at 2.68 Å, while one other O atom moves 0.9 Å.", "n-type limit: not settled, since the atoms didn't settle around one form of O on Ba (4−), which might pin first. The structures that did settle put it at 0.61 eV or more, counted from the conduction-band bottom into the gap. With the Fermi level at that value, interstitial O (2−) costs nothing. This is with chemical potentials, counted from the elements at 0 K, of −1.01 eV for Ba, −0.57 eV for Nb and −4.67 eV for O, in equilibrium with solid Ba₆Nb₂O₁₁ (structure by analogy) and solid BaNbO₃ from the Materials Project. The limit depends on how stable solid Ba₆Nb₂O₁₁ really is, for which only a predicted structure was used.", "In that growth, with the Fermi level at the conduction-band bottom, the formation energies, in the order in which the acceptors would pin it, are −1.22 eV for interstitial O (2−), −0.79 eV for the Ba vacancy (2−), −1.79 eV for the Nb vacancy (5−), −0.10 eV for O on Ba (4−), 1.26 eV for the Nb vacancy (4−, spin 1/2), 3.29 eV for O on Nb (5−), 2.18 eV for O on Ba (3−, spin 1/2), 5.80 eV for O on Nb (4−, spin 1/2), 4.65 eV for Nb on O (3−), 1.87 eV for interstitial O (−, spin 1/2), 3.83 eV for O on Ba (2−), 4.39 eV for Nb on O (2−, spin 1/2), 8.11 eV for O on Nb (3−), 3.88 eV for the Ba vacancy (−, spin 1/2), 5.03 eV for Nb on O (−, spin 1), 10.90 eV for O on Nb (2−, spin 1/2) and 13.38 eV for O on Nb (−). Where a defect costs more at a greater charge, by these energies it never takes that charge with the Fermi level in the gap. For a lower form of O on Nb (5−) there is only a rough estimate from PBEsol, by which it would pin the Fermi level later. Interstitial O (2−) has 1 Nb at 1.95 Å and 2 Ba at 2.67 to 2.78 Å.", "O on Nb (3+) and O on Nb (2+) are left out, since each doesn't hold that charge here, and takes electrons from the valence band or from distant atoms. Ba on O (2−) and Ba on O (−) are left out, since each doesn't hold that charge here, and gives electrons to the conduction band or to distant atoms. Nb on O (7+), Nb on O (4+) and O on Nb (7−) are left out, since each gave no energy, so a limit may in truth lie deeper in the gap. Whether a defect holds a charge was tested only in PBEsol or r²SCAN, so a state that is left out might be held with the Fermi level between r²SCAN's band edge and HSE06's. One of the runs for each of O on Ba (2+), O on Ba (4+), Nb on O (3+), Nb on O (5+), O on Ba (2−) and O on Ba (4−) gave no usable energy, so a cheaper form may have been missed. A hole or an electron in a wide orbital that is made of a band's own states is taken to move with that band's edge from r²SCAN to HSE06. The formation energies above include that change, which is 0.73 eV for the Ba vacancy (−, spin 1/2)."]}, "run_times": {"this_property": ["Our DFT code, r²SCAN single point (30 atoms, 32 k-points): 15 s on 4 vCPUs (AMD EPYC).", "Our DFT code, HSE06 single point with band energies (30 atoms, 18 k-points, bands at 1 k-point): 1.8 min on 16 vCPUs (AMD EPYC).", "Our DFT code, r²SCAN single point with band energies (30 atoms, 50 k-points, bands at 4 k-points): 17 s on 4 vCPUs (AMD EPYC).", "Our DFT code, r²SCAN DFPT Γ-point phonons, permittivity and Born charges with their ground state (30 atoms, 32 k-points, further k-points of its own for the field's response): 1.8 min on 16 vCPUs (AMD EPYC).", "pydefect, finite-size charge corrections, 115 runs: 2 to 4 s each on 4 vCPUs, summing to 5.1 min.", "Its runs, timed or not, include those on the perfect crystal, and any on an element, but not those behind its hull of competing phases."]}}